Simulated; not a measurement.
{"formula": "Mn8O13F3", "space_group": "P1", "property": "plasma frequency and Fermi velocity", "method": {"name": "r²SCAN+U (U = 1.7 eV on Mn)", "program": "The DFT code and BoltzTraP2 26.3.1", "known_error": "In our tests on 28 metals, its plasma frequencies missed the measured ones by 13% in the median and were mostly too high, most of all in the magnets Fe and FeSn, at 1.7 and 2.6 times the measured."}, "notes": ["BoltzTraP2 interpolated the bands from 1250 irreducible k-points. The sums over the Fermi surface are at 300 K, without spin–orbit coupling. The plasma frequency is Drude's, unscreened. All electrons are taken to have one mean free path λ, which isn't calculated. Correlations that make electrons heavier are left out.", "These figures depend on the U, and this method can leave a real Mott insulator metallic.", "These are the figures of the magnetic order that is given, and can change much with that order.", "The remaining notes are on the crystal's structure and ground state.", "r²SCAN+U can choose the wrong magnetic order, or give one to a crystal that really has none."], "caution": "Some of these results are doubtful; see the notes after them.", "values": {"plasma_frequency_eV": 0.29, "rms_fermi_velocity_1e5_m_per_s": 0.93, "resistivity_times_mean_free_path_1e-16_ohm_m2": 620, "lowest_plasma_frequency_eV": 0.14, "highest_plasma_frequency_eV": 0.38, "resistivity_times_mean_free_path_along_best_axis_1e-16_ohm_m2": 403, "resistivity_times_mean_free_path_along_worst_axis_1e-16_ohm_m2": null, "spin_polarisation_of_current_percent": 100}, "structure": {"cell": {"a": 4.445, "b": 5.448, "c": 9.757, "alpha": 88.75, "beta": 88.34, "gamma": 87.21}, "sites": [["Mn", "1a", 0, 0, 0], ["Mn", "1a", -0.0013, 0.7109, 0.7531], ["Mn", "1a", 0.0127, 0.0106, 0.4907], ["Mn", "1a", 0.0455, 0.7318, 0.2469], ["Mn", "1a", 0.51, 0.2074, 0.2454], ["Mn", "1a", 0.5123, 0.5128, 0.5041], ["Mn", "1a", 0.5287, 0.534, 0.0032], ["Mn", "1a", 0.539, 0.2224, 0.7467], ["O", "1a", 0.2363, 0.7495, 0.9079], ["O", "1a", 0.2454, 0.97, 0.1532], ["O", "1a", 0.2661, 0.7579, 0.4127], ["O", "1a", 0.2885, 0.4851, 0.1651], ["O", "1a", 0.288, 0.4755, 0.6641], ["O", "1a", 0.2946, 0.2554, 0.4163], ["O", "1a", 0.7473, 0.2469, 0.0812], ["O", "1a", 0.7524, 0.4889, 0.8356], ["O", "1a", 0.7631, 0.256, 0.5792], ["O", "1a", 0.7783, 0.976, 0.8346], ["O", "1a", 0.7845, 0.7548, 0.5838], ["O", "1a", 0.7994, 0.7621, 0.0946], ["O", "1a", 0.8039, 0.9862, 0.3348], ["F", "1a", 0.2402, 0.9754, 0.6584], ["F", "1a", 0.2658, 0.2353, 0.9093], ["F", "1a", 0.7684, 0.5002, 0.3389]], "relaxed_in": "r²SCAN+U (U = 1.7 eV on Mn)", "starting_structure": "a calculated one from the Materials Project"}, "ground_state": {"method": "r²SCAN+U", "program": "dft", "energy_above_hull_meV_per_atom": 62, "magnetic_order": "ferromagnetic", "kind_of_order_is_decided_in_this_method": false}, "notes_on_the_results": {"notes": ["The plasma frequency is 0.38 eV at 14° from [110], 0.31 at 6° from [1−10] and 0.14 at 5° from the normal to the ab plane, with a root mean square of 0.29.", "The resistivity times λ is 403 × 10⁻¹⁶ Ω m² at 11° from [110], 523 at 8° from [1−10] and 2200 at 8° from the normal to the ab plane, with a harmonic mean of 620. A product of over 999 isn't given as a value, since it is only rough, and the k-mesh's noise can make it far too low.", "The mean plasma frequency is 0.29 eV for the majority spin and 0.00 eV for the minority spin, which add in squares. In these sums the two spins have 0.04 and 0.00 states per eV and atom. With one relaxation time, the current's spin polarisation is 100%, in favour of the majority spin.", "A plasma frequency under 0.2 eV may be mostly the k-mesh's noise.", "In this method it has few carriers, whose number rests on a slight overlap of the bands, so these figures are only rough.", "The remaining notes are on the crystal's structure and ground state.", "The magnetic order is undecided, since the lowest states are too close to rank with confidence.", "The crystal comes out as a metal with its U, which suits insulators: a U favours moments, and an order of charges or orbitals that would open a gap can be missed."]}, "run_times": {"this_property": ["r²SCAN+U single point with band energies, 8 runs (24 atoms, 392 k-points, spin-polarised): from 3.0 min (bands at 226 k-points) to 5.9 min (bands at 417 k-points) on 16 vCPUs (Intel Xeon), summing to 37 min.", "BoltzTraP2, band interpolation and Boltzmann transport, 3 runs (24 atoms, 5 bands): from 2 s (169 irreducible k-points) to 6 s (1,250 irreducible k-points) on 4 vCPUs (Intel Xeon), summing to 11 s.", "Together these used 10 vCPU-hours."]}}